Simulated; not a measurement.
{"formula": "Ag2MnSnS4", "space_group": "Pmn2_1", "property": "electric field gradients and quadrupole couplings", "method": {"name": "r²SCAN", "program": "dft", "known_error": "In our tests on 74 crystals, none a known magnet or with a U, 83 quadrupole couplings lay typically 10% from the measured ones, but small ones can be far off, and in four salts with nearly degenerate d orbitals Fe's Mössbauer splittings were mostly 1.6 to 3 times too large."}, "notes": ["The gradients are for atoms at rest. Vzz is the tensor's principal value of largest size. A coupling is the size of eQVzz/h, for the isotope's tabulated quadrupole moment Q (Stone, IAEA, INDC(NDS)-0833, 2021). A site's number counts its element's sites in the structure's order.", "Spin–orbit coupling is left out, which can move the gradients at and beside Sn. In our tests it moved some heavy elements' by next to nothing, and Bi's in Bi₂Se₃ by over half.", "The gradients are those of the magnetic state, whose order, uneven filling of the orbitals or slight distortion can give a site a gradient or an asymmetry that the structure's symmetry forbids. Where it makes a site's atoms differ, the largest is given. An NQR line leaves out the hyperfine field of that order, which would split it.", "The remaining notes are on the crystal's structure and ground state.", "r²SCAN can choose the wrong magnetic order, or give one to a crystal that really has none."], "caution": "The crystal's structure or ground state is in some doubt; see the notes after the results.", "values": {"sites": {"Ag": {"Vzz_1e21_V_per_m2": -3.66, "asymmetry": 0.72}, "Mn": {"Vzz_1e21_V_per_m2": 1.22, "asymmetry": 0.01, "Vzz_axis": "at 64° to its shortest bond (to S)", "isotope": "55Mn", "quadrupole_coupling_size_MHz": 9.74, "highest_NQR_line_MHz": 2.92}, "Sn": {"Vzz_1e21_V_per_m2": 1.7, "asymmetry": 0.38}, "S1": {"Vzz_1e21_V_per_m2": 12.6, "asymmetry": 0.2, "isotope": "33S", "quadrupole_coupling_size_MHz": 21.2, "highest_NQR_line_MHz": 10.7}, "S2": {"Vzz_1e21_V_per_m2": 11.9, "asymmetry": 0.33, "isotope": "33S", "quadrupole_coupling_size_MHz": 20.0, "highest_NQR_line_MHz": 10.2}, "S3": {"Vzz_1e21_V_per_m2": 11.3, "asymmetry": 0.03, "isotope": "33S", "quadrupole_coupling_size_MHz": 19.0, "highest_NQR_line_MHz": 9.51}}}, "structure": {"cell": {"a": 7.896, "b": 7.143, "c": 6.694}, "sites": [["Ag", "4b", 0.253, 0.1725, 0], ["Mn", "2a", 0, 0.6576, 0.0176], ["Sn", "2a", 0, 0.3362, 0.5139], ["S", "2a", 0, 0.3465, 0.1531], ["S", "2a", 0, 0.6459, 0.6568], ["S", "4b", 0.2495, 0.8321, 0.1222]], "relaxed_in": "r²SCAN", "starting_structure": "a calculated one from the Materials Project"}, "ground_state": {"method": "r²SCAN", "program": "dft", "energy_above_hull_meV_per_atom": 5, "magnetic_order": "antiferromagnetic"}, "notes_on_the_results": {"notes": ["Among the atoms of Mn, Vzz lies along 2 different directions.", "By Löwdin's projections, Mn's d orbitals hold 5.35 electrons, and dxy + dx²−y² − (dxz + dyz)/2 − dz² is +0.03, with z along the axis of Vzz. These counts move charge from anions to cations, so they compare only between sites with like neighbours, and to about 0.03 electron. A positive imbalance makes Vzz more positive, but uneven p orbitals, which aren't counted, often outweigh it.", "The remaining notes are on the crystal's structure and ground state.", "The crystal lies 5 meV per atom above another structure of this formula, one built by analogy with a form of Ag₂ZnSnS₄, in space group I-4.", "Without a U, the gap in r²SCAN of a compound with moments on an open d shell can be several times too narrow."]}, "run_times": {"this_property": ["r²SCAN single point with electric field gradients (32 atoms, 54 k-points, spin-polarised): 80 s on 16 vCPUs (AMD EPYC).", "r²SCAN single point (32 atoms, 54 k-points, spin-polarised): 86 s on 16 vCPUs (AMD EPYC).", "Together these used 44 vCPU-minutes."]}}